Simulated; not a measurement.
{"formula": "Ge3N4", "space_group": "I-43d", "property": "surface energy and band edges", "of": {"face": "(1 1 0)", "terminations": ["Ge, with Ge at 0.60 Å and N at 0.94 Å beneath it as cut", "Ge, with N at 0.34 Å beneath it as cut"]}, "method": {"name": "r²SCAN on a slab", "program": "dft"}, "notes": ["The cut breaks 12.2 Ge–N (1.85 Å) bonds per nm², for the two new faces together.", "The slab's two sides differ, so its energy and stress are their means, and any pair of numbers is in the order of the terminations.", "The slab is bare and stoichiometric. A learned potential (PET-OMat) chose its cut.", "The remaining notes are on the crystal's structure and ground state.", "A real form can lie above another if it is made at high pressure or temperature. DFT can also misrank two forms, as r²SCAN puts rutile above anatase, and hcp Co above bcc.", "The gap in r²SCAN is typically 20 to 30% too narrow, by our tests."], "caution": "Some of these results are doubtful; see the notes after them.", "structure": {"cell": {"a": 6.806}, "sites": [["Ge", "12a", 0.375, 0, 0.25], ["N", "16c", 0.2227, 0.2227, 0.2227]], "relaxed_in": "r²SCAN", "starting_structure": "a calculated one from the Alexandria database", "slab": {"atoms": 70, "thickness_A": 24.1, "surface_cell": {"a": 5.89, "b": 5.89, "gamma": 109.5}}}, "values": {"mean_surface_energy_J_per_m2": null, "ionisation_energy_eV": null, "electron_affinity_eV": null}, "ground_state": {"method": "r²SCAN", "program": "dft", "energy_above_hull_meV_per_atom": 58, "magnetic_order": "none"}, "notes_on_the_results": {"notes": ["As cut, the slab has an electric field inside, from a polar cut or from charge that passes between its sides, and it wasn't relaxed. Another termination of this face needn't have one. Such a field tilts a slab's levels, and makes its energy depend on its thickness. So its figures are unreliable, and none is given as a value.", "The remaining notes are on the crystal's structure and ground state.", "The crystal lies 58 meV per atom above another structure of this formula, one from the Materials Project in space group P31c."], "on_the_method": {"known_error": "None applies, since it gives no value."}}, "run_times": {"this_property": ["The learned potential PET-OMat, first guess at the structure, which DFT may not use (14 atoms): 8 s on 4 vCPUs (AMD EPYC).", "The learned potential PET-OMat, screening and relaxations of candidate slabs, 4 runs (at most 128 atoms): from 2.6 min to 9.2 min (both of those: 1 face) on 16 vCPUs (AMD EPYC), summing to 22 min.", "r²SCAN single point, 24 runs: from 12 s (84 atoms, 4 k-points, cell with vacuum) to 12 min (168 atoms, 30 k-points, cell with vacuum) on 16 vCPUs, summing to 46 min.", "r²SCAN single point, 9 runs: from 17 s (14 atoms, 80 k-points) to 4.0 min (14 atoms, 1,240 k-points) on 4 vCPUs (Intel Xeon), summing to 13 min.", "r²SCAN relaxation in a fixed cell, 6 runs (cell with vacuum): from 23 s (84 atoms, 6 k-points, 7 steps) to 6.0 min (112 atoms, 8 k-points, 21 steps) on 16 vCPUs, summing to 17 min.", "r²SCAN single point with band energies, 3 runs (cell with vacuum): from 1.7 min (140 atoms, 9 k-points, bands at 14 k-points) to 12 min (140 atoms, 6 k-points, bands at 17 k-points) on 16 vCPUs, summing to 15 min.", "r²SCAN single point with band energies (14 atoms, 4×4×4 k-mesh, bands at 1 k-point): 9 s on 4 vCPUs (Intel Xeon).", "HSE06 single point with band energies (14 atoms, 4×4×4 k-mesh, bands at 2 k-points): 39 s on 16 vCPUs (AMD EPYC).", "HSE06 single point, 3 runs (cell with vacuum): from 68 s (84 atoms, 2 k-points) to 2.1 min (70 atoms, 6 k-points) on 16 vCPUs (AMD EPYC), summing to 4.6 min.", "Together these used 29 vCPU-hours.", "These runs were for 7 cuts of its faces together."]}}